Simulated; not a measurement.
{"formula": "NiRhCu4", "space_group": "P4/mmm", "property": "magnetic ground state among collinear orders", "method": {"name": "r²SCAN", "program": "dft", "known_error": "On metals with no moment on V to Ni or in an f shell in our tests, it told rightly whether a magnet has a net moment or is an antiferromagnet in 4 of 7, gave moments to 7 of 18 that have no magnetic order, and made weak magnets' moments several times too large. Its competing phases and elements may have used any of our builds. Put on one zero, their energies agreed within 0.13 meV per atom in nine of ten, but about one magnetic run in fifty ended in another state."}, "notes": ["The moments are spins alone, and a site's is that within a sphere whose radius is about 0.4 of its atom's shortest bond.", "Moments that are too large can reverse the polarisation's sign, as they do in iron.", "In our tests r²SCAN made most magnetic metals' net moments too large, a few by over half. A weak moment can be several times too large, and even a large one may not be real."], "caution": "Some of these results are doubtful; see the notes after them.", "structure": {"cell": {"a": 2.58, "c": 10.585}, "sites": [["Ni", "1a", 0, 0, 0], ["Rh", "1d", 0.5, 0.5, 0.5], ["Cu", "2g", 0, 0, 0.3206], ["Cu", "2h", 0.5, 0.5, 0.1568]], "relaxed_in": "r²SCAN", "starting_structure": "a calculated one from the Alexandria database"}, "values": {"magnetic_order": "ferromagnetic", "kind_of_order_is_decided_in_this_method": false, "net_moment_μB_per_formula_unit": 0.77, "magnetisation_T": 0.13, "site_moments_μB": {"Ni": 0.15, "Rh": 0.61}, "spin_polarisation_at_fermi_level_percent": -22, "list_of_orders": [{"order": "parallel spins", "energy_meV_per_magnetic_atom": 0}, {"order": "spins opposed in none of the Rh–Rh pairs at 2.58 Å and all at 10.59 Å", "energy_meV_per_magnetic_atom": 0.8}, {"order": "spins opposed in 1/4 of the Rh–Rh pairs at 2.58 Å and all at 10.59 Å (0.4 μB on Rh)", "energy_meV_per_magnetic_atom": 16.1}, {"order": "no moments", "energy_meV_per_magnetic_atom": 16.7}]}, "ground_state": {"method": "r²SCAN", "program": "dft", "energy_above_hull_meV_per_atom": 58}, "notes_on_the_results": {"notes": ["By their coarse meshes of k-points, the list's energies can be several meV off.", "The polarisation is averaged over about 0.1 eV, and is negative since it favours the minority spin.", "The magnetic order is undecided, since the lowest states are too close to rank with confidence. One of them has opposed spins and no net moment, and the values are for another.", "This is the lowest state found from nine collinear starts. The list's distances and energies, per Rh, are from rougher runs with fewer k-points, on the structure relaxed from parallel spins. With the full k-points, and relaxed only where that promised a gain, the best other state lies 1.1 meV per Rh higher. The list leaves out further states, from +17.8 up.", "The ground state leaves out spin–orbit coupling, which is strong on Rh, and can change or remove the moments, and with them the order and any gap."]}}